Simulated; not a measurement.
{"film": "amorphous Y₂Si₂O₇", "guest": "Rb", "charge": "+1", "method": "Plane-wave PAW DFT in our DFT code, at Γ, in fixed periodic cells with one added atom of the guest. Many starts were proposed by a learned potential, and r²SCAN found every structure here, with a cutoff of 330 eV, coarse grids and a held total spin. Energies are single points at those structures, with a free spin and the program's search for lower electronic states, in r²SCAN, r²SCAN+rVV10 and PBEsol at 570 eV, and in HSE06 and DD-PBE0 at 510 eV. (The cutoffs are smooth, and the program's warnings quote their upper ends, 10% higher.) Another method may prefer another site, spin or path than r²SCAN's. DD-PBE0 is PBE0 with 1/ε∞ of exact exchange, here 0.32. A full shell with a wide gap was tested for a magnetic state only in r²SCAN. There is no spin–orbit coupling, and no thermal or zero-point term. A cell's highest filled and lowest empty Kohn–Sham levels are given where they lie at the guest, shifted for its images, which can put them outside the gap.", "cells": "The film is modelled by 5 periodic cells, with no surface, which were chosen from 8 for a low energy and a wide gap. They were quenched from the melt, with springs to keep hot anions from pairing: 5 by the learned potential NEP89, under 1 GPa, at a median of about 9 K/ps. The learned potential PET-MAD-S 1.6 then annealed each briefly and kept whichever of 210 or more local disturbances lowered it, and r²SCAN+rVV10 relaxed it to zero stress. This record uses 2 of them.", "check_against_measurements": "This film and charge haven't been checked. In the method's main check, which it missed, singly charged ions' barriers in SiO₂ and As₂Se₃ were about a quarter too low. Six looser comparisons were from 56% too low to 31% too high, and four disputed or doubtful measurements were missed by factors of 2 to 9.", "known_errors": "Cells' barriers scatter by a median 21% of their mean. A missed chain leaves a barrier too high, and a missed site too low. Searched twice as hard from another seed, 11 barriers under 2.8 eV moved by a mean of 7% (37% at worst). Higher ones are usually too high: 11 moved by a mean of 12% (39% at worst), mostly downwards. The RPA, at r²SCAN's structures, differed from 113 full shells' barriers by a mean of 4%, and VASP's r²SCAN from 14 barriers by 1%. In cells four times as large, 9 barriers at charge +1 moved by a mean of 1.4%, and 3 other saddles weren't found again. Real films have rarer and deeper traps, and other defects, than a few small cells do.", "film_alone": {"atoms_in_a_cell": {"O": 70, "Si": 20, "Y": 20}, "density_g_per_cm3": 4.04, "r²SCAN_permittivity_at_Γ_as_a_median_of_three_cells": {"static": 10.99, "optical": 3.09}, "gap_at_Γ_eV": {"r²SCAN": 4.9, "r²SCAN+rVV10": 4.79, "PBEsol": 4.26, "HSE06": 6.02, "DD-PBE0": 7.46}}, "definitions": "A cell's barrier is the highest top on the lowest chain of hops found that takes the guest from its lowest site to a site at least 10 Å away, and counts from the lowest site. The search, in r²SCAN, pulled the guest from the low sites in many directions, ran elastic bands between some of them, converged the saddles that mattered, and relaxed to both sides of each. The other methods were run only at the first site and r²SCAN's one or two highest tops, so they can miss their own highest. It's that atom's own barrier, with no field and no other defect. The charge is the whole cell's, and the barrier has no correction for its images. The film's strain energy is that of its atoms as they stand, with the guest taken away, over the untouched film. Its lasting change compares the last site with the first, each emptied and relaxed. Two of the film's atoms count as bonded up to 0.33 Å over their covalent radii's sum, unless both are Si, Ge, B or P and they share two or more N, O or C neighbours. A bond is listed as broken or made only if their distance also changes by over 0.5 Å, and a metal's contacts with metals, Si or Ge aren't listed.", "this_charge's_mean_energy_over_the_stablest_at_mid-gap_eV": {"r²SCAN": 0.0, "HSE06": 0.0}, "mean_barrier_eV": {"r²SCAN": 4.02, "r²SCAN+rVV10": 4.02, "PBEsol": 3.72, "HSE06": 3.99, "DD-PBE0": 3.96}, "methods_spread_percent_of_r²SCAN's": 7, "methods_agree_on_the_cells'_order": true, "rates": {"about": "log₁₀ of the rate a second of such a move, from each method's mean barrier, with an assumed prefactor of 10¹³ a second, no field, and the film and the charge unchanged. An error of 0.2 eV is 1.5 powers of ten at 400 °C.", "100 °C": {"r²SCAN": -41.3, "r²SCAN+rVV10": -41.3, "PBEsol": -37.2, "HSE06": -40.9, "DD-PBE0": -40.5, "r²SCAN's_slowest_and_fastest_cells": [-50.3, -32.2]}, "400 °C": {"r²SCAN": -17.1, "r²SCAN+rVV10": -17.1, "PBEsol": -14.9, "HSE06": -16.9, "DD-PBE0": -16.6, "r²SCAN's_slowest_and_fastest_cells": [-22.1, -12.1]}}, "by_cell": {"cell 1": {"search": "4 paths that a learned potential proposed, 157 pulls and 4 bands met 61 sites and 17 converged saddles, in 8,841 force calls, of which the last 4,998 gained little or nothing.", "barrier_eV": {"r²SCAN": 4.69, "r²SCAN+rVV10": 4.67, "PBEsol": 4.33, "HSE06": 4.66, "DD-PBE0": 4.63}, "r²SCAN": {"lowest_site": {"film's_bonds_changed": "none", "neighbours_Å": "O 2.56, O 2.83, O 2.92, O 3.00, O 3.03, O 3.05, O 3.07, O 3.08, Si 3.08, O 3.24, O 3.35", "guest's_Bader_charge_e": 0.85, "cell's_moment_μB": 0, "film's_strain_energy_eV": 0.55, "atoms_within_3.6_Å_of_the_guest_xyz": "O -1.68 1.93 -0.08; O 1.37 -0.89 -2.31; O 0.74 1.83 -2.16; O -1.37 -1.65 2.09; O 0.97 -2.56 1.30; O 2.63 1.35 0.73; O -1.61 0.24 -2.61; O 0.77 -0.32 2.96; Si 0.18 -1.77 2.52; O 0.60 2.97 1.16; O -2.96 -1.33 -0.84; O -1.92 1.28 2.46; Y 2.91 0.58 -1.82; Si -2.33 2.33 1.30; Si -2.46 -1.08 -2.34"}, "highest_top": {"distance_from_the_lowest_site_Å": 6.2, "film's_bonds_changed_since_then": {"broken": {"Y–O": 9}, "made": {"Y–O": 6}}, "neighbours_Å": "O 2.42, O 2.50, O 2.55, O 2.65, O 3.01, Y 3.04, O 3.07, O 3.10, O 3.13, O 3.26", "guest's_Bader_charge_e": 0.81, "cell's_moment_μB": 0, "film's_strain_energy_eV": 3.28, "atoms_within_3.6_Å_of_the_guest_xyz": "O 0.74 1.18 1.97; O -0.22 1.78 -1.74; O -1.58 -1.98 -0.34; O 1.46 -1.68 1.44; O -2.61 -0.46 1.43; Y -0.32 -0.09 -3.02; O 0.54 -2.43 -1.80; O 2.00 -0.23 -2.36; O -1.10 2.79 0.91; Si -2.17 -1.97 1.18; Si -0.38 2.26 2.26; O -2.48 0.42 -2.07; Y 2.48 -2.04 -0.56; Y -2.42 2.12 -0.71; O -0.97 -2.45 2.18; Si -0.97 -2.94 -1.48; Si 0.52 -2.07 2.70; Y 2.62 0.32 2.25"}, "hops": [{"top_eV": 4.17, "neighbours_at_the_top_Å": "O 2.44, O 2.50, O 2.56, O 2.59, O 2.67, O 3.10", "next_site_eV": 3.87, "neighbours_there_Å": "O 2.54, O 2.55, O 2.71, O 2.79, O 2.80, Y 2.88, O 2.89, O 2.94, O 3.11", "guest_moves_Å": 3.8, "film's_largest_move_Å": 2.1}, {"top_eV": 4.69, "neighbours_at_the_top_Å": "O 2.42, O 2.50, O 2.55, O 2.65, O 3.01, Y 3.04, O 3.07, O 3.10, O 3.13, O 3.26", "next_site_eV": 1.4, "neighbours_there_Å": "O 2.58, O 2.65, O 2.72, O 2.79, O 3.03, O 3.14, O 3.32, O 3.36", "guest_moves_Å": 5.1, "film's_largest_move_Å": 2.4, "lesser_sites_passed": 2}, {"top_eV": 2.15, "neighbours_at_the_top_Å": "O 2.65, O 2.65, O 2.66, O 2.72, O 2.86, O 3.30, O 3.31", "next_site_eV": 0.64, "neighbours_there_Å": "O 2.58, O 2.87, O 2.94, O 3.03, Si 3.09, O 3.11, O 3.13, O 3.14, O 3.18, O 3.33", "guest_moves_Å": 2.8, "film's_largest_move_Å": 2.1}], "film's_bonds_changed_at_the_end": {"broken": {"Y–O": 5}, "made": {"Y–O": 4}}, "lasting_change_in_the_film_eV": 0.97}}, "cell 2": {"search": "10 paths that a learned potential proposed, 305 pulls and 10 bands met 96 sites and 44 converged saddles, in 14,078 force calls, of which the last 4,790 gained little or nothing.", "barrier_eV": {"r²SCAN": 3.35, "r²SCAN+rVV10": 3.36, "PBEsol": 3.12, "HSE06": 3.32, "DD-PBE0": 3.29}, "r²SCAN": {"lowest_site": {"film's_bonds_changed": {"broken": {"Y–O": 9}, "made": {"Y–O": 10, "Si–O": 1}}, "neighbours_Å": "O 2.82, O 2.85, O 2.85, O 2.88, O 2.97, O 3.01, O 3.09, O 3.13, O 3.18", "guest's_Bader_charge_e": 0.87, "cell's_moment_μB": 0, "film's_strain_energy_eV": 0.7, "atoms_within_3.6_Å_of_the_guest_xyz": "O -0.16 2.29 -1.64; O -0.41 -2.34 -1.57; O 0.44 -0.81 2.70; O 0.91 0.06 -2.73; O -2.38 1.17 1.34; O 1.83 -2.39 -0.07; O 1.37 2.72 0.54; O 2.85 -0.18 1.28; O -2.91 -1.25 0.28; Si 2.04 -0.51 2.65; Si 0.09 1.50 -3.07; Si -3.40 0.28 0.41; Si 0.73 -3.28 -0.89; Y -1.28 0.60 3.27; Si 0.63 3.44 -0.74"}, "highest_top": {"distance_from_the_lowest_site_Å": 8.6, "film's_bonds_changed_since_then": {"broken": {"Y–O": 16, "Si–O": 1}, "made": {"Y–O": 17}}, "neighbours_Å": "O 2.59, O 2.62, O 2.73, O 2.91, O 2.99, Y 3.22, Y 3.25", "guest's_Bader_charge_e": 0.84, "cell's_moment_μB": 0, "film's_strain_energy_eV": 3.04, "atoms_within_3.6_Å_of_the_guest_xyz": "O 0.78 -1.21 -2.16; O -1.82 0.38 1.84; O -2.40 -1.29 -0.22; O -1.60 0.56 -2.37; O 2.71 1.27 0.08; Si -2.46 -1.04 1.38; Y 2.93 -0.76 -1.09; Y 1.62 2.16 1.81; O 2.20 0.97 -2.55; O -1.69 -2.29 2.11; Y 0.22 0.42 -3.52; Y -2.16 2.63 1.10; O -0.38 2.38 2.65"}, "hops": [{"top_eV": 1.77, "top_is": "the highest point of a pull or a band, as no saddle converged", "neighbours_at_the_top_Å": "O 2.49, O 2.70, O 2.74, O 2.81, O 3.00, Y 3.07", "next_site_eV": 0.47, "neighbours_there_Å": "O 2.76, O 2.77, O 2.77, O 2.79, O 2.81, O 3.10, O 3.14, O 3.19, O 3.33", "guest_moves_Å": 0.3, "film's_largest_move_Å": 0.9}, {"top_eV": 1.06, "neighbours_at_the_top_Å": "O 2.61, O 2.65, O 2.70, O 2.76, O 2.88, O 3.15, O 3.19, O 3.26, O 3.33", "next_site_eV": 0.63, "neighbours_there_Å": "O 2.62, O 2.63, O 2.71, O 2.79, O 2.95, O 2.95, O 3.06, Y 3.14, O 3.25", "guest_moves_Å": 0.3, "film's_largest_move_Å": 1.8, "lesser_sites_passed": 1}, {"top_eV": 3.28, "neighbours_at_the_top_Å": "O 2.46, O 2.52, O 2.52, O 2.58, Y 2.78, O 2.96, O 3.10, O 3.14, O 3.16, O 3.22", "next_site_eV": 1.44, "neighbours_there_Å": "O 2.58, O 2.67, O 2.71, O 2.77, O 2.87, O 2.88, O 3.04, O 3.06, Y 3.12", "guest_moves_Å": 6.8, "film's_largest_move_Å": 1.4, "lesser_sites_passed": 2}, {"top_eV": 3.35, "neighbours_at_the_top_Å": "O 2.59, O 2.62, O 2.73, O 2.91, O 2.99, Y 3.22, Y 3.25", "next_site_eV": 1.45, "neighbours_there_Å": "O 2.57, O 2.67, O 2.71, O 2.73, O 2.75, O 2.79, O 2.90, O 3.02, O 3.31", "guest_moves_Å": 5.9, "film's_largest_move_Å": 1.5, "lesser_sites_passed": 2}], "film's_bonds_changed_at_the_end": {"broken": {"Y–O": 14, "Si–O": 1}, "made": {"Y–O": 14}}, "lasting_change_in_the_film_eV": -0.25}}}, "doubts": ["Some of these results are doubtful; see the notes after them."], "notes_on_the_results": {"doubts": ["In cell 1 the guest leaves the film damaged, so a lower way probably exists, which may be a collective one."]}, "run_times": ["further relaxations at one charge, in r²SCAN at the searches' cutoff, in our DFT code, 2 runs (111 atoms): 55 to 58 s each on one H100.", "a stretch of the search for hops, in r²SCAN at the searches' cutoff, in our DFT code, 4 runs (111 atoms): 295 to 940 s each on one H100.", "searches for saddles and their ends with a learned potential, and not DFT, 4 runs (111 atoms): 470 to 711 s each on one shared H100.", "saddles from proposed paths, in r²SCAN at the searches' cutoff, in our DFT code, 2 runs (111 atoms): 90 to 163 s each on one H100.", "single points in r²SCAN, with the search for lower states, in our DFT code, 7 runs (110 to 111 atoms): 117 to 602 s each on 8 vCPUs (AMD EPYC 9755).", "single points in r²SCAN, then r²SCAN+rVV10, then PBEsol, with the search for lower states, in our DFT code, 5 runs (111 atoms): 128 to 194 s each on 8 vCPUs (AMD EPYC 9755).", "single points in HSE06, then DD-PBE0, with the search for lower states, in our DFT code, 5 runs (111 atoms): 17 to 23 s each on one H100.", "relaxations of the film with the guest taken out, in r²SCAN at the searches' cutoff, in our DFT code, 2 runs (110 atoms): 444 to 482 s each on 4 vCPUs (AMD EPYC 9755)."]}